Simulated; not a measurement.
{"formula": "Y2IrInC", "space_group": "P4/mmm", "property": "Mössbauer parameters", "of": {"nucleus": "193Ir"}, "method": {"name": "r²SCAN", "program": "dft", "known_error": "These runs use's own PAW data, which differ from the ground state's."}, "notes": ["Spin–orbit coupling is left out, which can move the gradients at and beside Ir and In. In our tests it moved some heavy elements' by next to nothing, and Bi's in Bi₂Se₃ by over half."], "values": {"sites": {"Ir": {"isomer_shift_mm_per_s": 0.88, "quadrupole_splitting_mm_per_s": -8.45, "Vzz_1e21_V_per_m2": -54.8, "asymmetry": 0, "Vzz_axis": "along c (towards a neighbouring C)"}}}, "structure": {"cell": {"a": 5.056, "c": 3.91}, "sites": [["Y", "2e", 0, 0.5, 0.5], ["Ir", "1a", 0, 0, 0], ["In", "1c", 0.5, 0.5, 0], ["C", "1b", 0, 0, 0.5]], "relaxed_in": "r²SCAN", "starting_structure": "a calculated one from the Alexandria database"}, "ground_state": {"method": "r²SCAN", "program": "dft", "energy_above_hull_meV_per_atom": 79, "magnetic_order": "none"}, "notes_on_the_results": {"notes": ["The parameters are for atoms at rest. Velocities are for the γ ray of 73 keV. The splitting has the sign of eQVzz, for the ground level's tabulated quadrupole moment Q of +751 mb (Stone, IAEA, INDC(NDS)-0833, 2021).", "By Löwdin's projections in the DFT code, Ir's d orbitals hold 7.74 electrons, and dxy + dx²−y² − (dxz + dyz)/2 − dz² is +0.63, with z along the axis of Vzz. These counts move charge from anions to cations, so they compare only between sites with like neighbours, and to about 0.03 electron. A positive imbalance makes Vzz more positive, but uneven p orbitals, which aren't counted, often outweigh it.", "The isomer shift is against Ir metal, from the density at the nucleus by a straight line that is fitted to the measured shifts of 7 sites. So few sites make the known error itself unsure, and five of them are complex ions, which we calculated in salts of our own choice."]}, "run_times": {"this_property": ["r²SCAN single point with electric field gradients (5 atoms, 3,840 k-points): 63 s on 4 vCPUs (Intel Xeon).", "r²SCAN single point with electric field gradients on a coarser k-mesh as a check (5 atoms, 1,782 k-points): 13 s on 4 vCPUs (Intel Xeon).", "r²SCAN single point (5 atoms, 882 k-points): 17 s on 4 vCPUs (Intel Xeon).", "Together these used 6.2 vCPU-minutes."]}}